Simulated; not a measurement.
{"formula": "Sr3Sn2", "space_group": "P4/mbm", "property": "electric field gradients and quadrupole couplings", "method": {"name": "r²SCAN", "program": "dft", "known_error": "These runs use the DFT code's usual PAW data, as the ground state did."}, "notes": ["The gradients are for atoms at rest. Vzz is the tensor's principal value of largest size. A coupling is the size of eQVzz/h, for the isotope's tabulated quadrupole moment Q (Stone, IAEA, INDC(NDS)-0833, 2021). A site's number counts its element's sites in the structure's order.", "Spin–orbit coupling is left out, which can move the gradients at and beside Sn. In our tests it moved some heavy elements' by next to nothing, and Bi's in Bi₂Se₃ by over half.", "The gradients are those of the magnetic state, whose order, uneven filling of the orbitals or slight distortion can give a site a gradient or an asymmetry that the structure's symmetry forbids. Where it makes a site's atoms differ, the largest is given. An NQR line leaves out the hyperfine field of that order, which would split it."], "caution": "Some of these results are doubtful; see the notes after them.", "values": {"sites": {"Sr1": {"Vzz_1e21_V_per_m2": 7.76, "asymmetry": 0.0, "Vzz_axis": "along c", "isotope": "87Sr", "quadrupole_coupling_size_MHz": 57.2, "highest_NQR_line_MHz": 9.53}, "Sr2": {"Vzz_1e21_V_per_m2": 2.98, "asymmetry": 0.43, "Vzz_axis": "at right angles to c", "isotope": "87Sr", "quadrupole_coupling_size_MHz": 22.0, "highest_NQR_line_MHz": 3.61}, "Sn": {"Vzz_1e21_V_per_m2": -14.7, "asymmetry": 0.76}}}, "structure": {"cell": {"a": 8.767, "c": 4.854}, "sites": [["Sr", "2a", 0, 0, 0], ["Sr", "4h", 0.1708, 0.6708, 0.5], ["Sn", "4g", 0.3813, 0.8813, 0]], "relaxed_in": "r²SCAN", "starting_structure": "a calculated one from the Alexandria database"}, "ground_state": {"method": "r²SCAN", "program": "dft", "energy_above_hull_meV_per_atom": 73, "magnetic_order": "ferromagnetic", "kind_of_order_is_decided_in_this_method": false}, "notes_on_the_results": {"notes": ["At Sn, a coarser mesh of k-points may change the gradient by up to a quarter, or by 0.04 × 10²¹ V/m² where it is small.", "The remaining notes are on the crystal's structure and ground state.", "Another structure of this formula, one built by analogy with a form of Ba₃Sn₂, in space group P4_32_12, lies 46 meV per atom below the crystal.", "The magnetic order is undecided, since a rougher run with opposed spins, which are slight within the atomic spheres, ended near or below parallel spins and wasn't followed up. DFT often gives a metal weak moments that the real one lacks, so this one's may not be real."]}, "run_times": {"this_property": ["r²SCAN single point with electric field gradients (10 atoms, 1,078 k-points, spin-polarised): 36 s on 16 vCPUs (Intel Xeon).", "r²SCAN single point with electric field gradients on a coarser k-mesh as a check (10 atoms, 504 k-points, spin-polarised): 8.0 min on 4 vCPUs (Intel Xeon).", "Together these used 42 vCPU-minutes."]}}